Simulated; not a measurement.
{"formula": "La3Sb2Se", "space_group": "Immm", "property": "electric field gradients and quadrupole couplings", "method": {"name": "r²SCAN+rVV10", "program": "dft", "known_error": "In our tests on 74 crystals, 83 quadrupole couplings of various elements lay typically 10% from the measured ones, and within 25% four times in five, though small ones can be far off."}, "notes": ["The gradients are for atoms at rest. Vzz is the tensor's principal value of largest size. A coupling is the size of eQVzz/h, for the isotope's tabulated quadrupole moment Q (Stone, IAEA, INDC(NDS)-0833, 2021). A site's number counts its element's sites in the structure's order.", "Spin–orbit coupling is left out, which can move the gradients at and beside Sb. In our tests it moved some heavy elements' by next to nothing, and Bi's in Bi₂Se₃ by over half."], "caution": "Some of these results are doubtful; see the notes after them.", "values": {"sites": {"La1": {"Vzz_1e21_V_per_m2": 9.33, "asymmetry": 0.03, "isotope": "139La", "quadrupole_coupling_size_MHz": 46.5, "highest_NQR_line_MHz": 9.96}, "La2": {"Vzz_1e21_V_per_m2": -4.32, "asymmetry": 0.23, "isotope": "139La", "quadrupole_coupling_size_MHz": 21.5, "highest_NQR_line_MHz": 4.59}, "Sb": {"Vzz_1e21_V_per_m2": -0.62, "asymmetry": 0.31, "Vzz_axis": "along a", "isotope": "121Sb", "quadrupole_coupling_size_MHz": 8.14, "highest_NQR_line_MHz": 2.4}, "Se": {"Vzz_1e21_V_per_m2": -1.49, "asymmetry": 0.17}}}, "structure": {"cell": {"a": 4.521, "b": 6.395, "c": 13.524}, "sites": [["La", "2a", 0, 0, 0], ["La", "4i", 0, 0, 0.3382], ["Sb", "4j", 0.5, 0, 0.1684], ["Se", "2d", 0.5, 0, 0.5]], "relaxed_in": "r²SCAN+rVV10", "starting_structure": "a calculated one from the Alexandria database"}, "ground_state": {"method": "r²SCAN+rVV10", "program": "dft", "energy_above_hull_meV_per_atom": 0, "magnetic_order": "none"}, "notes_on_the_results": {"notes": ["At Sb, a coarser mesh of k-points changes the gradient by 11%.", "By Löwdin's projections, Sb's p orbital along the axis of Vzz holds 1.30 electrons, and the two across it 1.29 each on average. These counts move charge from anions to cations, so they compare only between sites with like neighbours, and to about 0.03 electron. In our tests an imbalance of under 0.2 electron followed the gradient poorly.", "At La1, La2 and Se, a coarser mesh of k-points may change the gradient by up to a quarter, or by 0.04 × 10²¹ V/m² where it is small."]}, "run_times": {"this_property": ["r²SCAN+rVV10 single point with electric field gradients, 2 runs (6 atoms): 14 s (960 k-points) and 25 s (1,944 k-points) on 16 vCPUs (Intel Xeon).", "r²SCAN+rVV10 single point (6 atoms, 480 k-points): 69 s on 4 vCPUs (Intel Xeon).", "Together these used 15 vCPU-minutes."]}}